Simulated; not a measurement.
{"formula": "FePO4·H2O", "space_group": "C2/c", "property": "relaxed structure and formation energy", "method": {"name": "r²SCAN+U (U = 2.5 eV on Fe)", "program": "dft", "known_error": "On oxides and halides with a U in our tests, it missed measured formation enthalpies by 0.03 eV per atom and volumes by 1% on average. Its competing phases and elements may have used any of our builds. Put on one zero, their energies agreed within 0.13 meV per atom in nine of ten, but about one magnetic run in fifty ended in another state."}, "notes": ["A learned potential took the relaxation's first steps, and DFT finished it. No distortion of lower symmetry was looked for, except any that an order of spins or orbitals brings, so the crystal may be unstable against one.", "The hull is built from a list of measured and predicted phases of these elements, in the same method. Most of those were relaxed by a learned potential and then loosely by DFT, which in a few left the potential's cell as it was.", "The energies of the metals with a U, and of O₂, F₂ and Cl₂, each have a shift that is fitted to measured formation enthalpies.", "The formation energy leaves out zero-point energy, which matters with so much hydrogen.", "A label such as O1 counts that element's sites, in the structure's order.", "The formation energy is relative to Fe's fitted energy, H₂ molecules, black P (measured enthalpies usually start from red P or else from white P, which lies higher) and O₂'s fitted energy.", "Our list of phases has no other structure of this formula, so none was compared.", "Its gap is called direct or indirect in the zone of the magnetic cell, which is twice as large as the crystal's primitive cell and folds its bands.", "In our tests on oxides, the gap in r²SCAN with a U missed measured ones by 0.5 eV on average, and was about as often too wide as too narrow.", "r²SCAN+U can choose the wrong magnetic order, or give one to a crystal that really has none."], "values": {"formation_energy_eV_per_atom": -1.853, "energy_above_hull_meV_per_atom": 0, "band_gap_eV": 2.34, "gap_is_direct": true, "least_direct_gap_eV": 2.34, "density_g_per_cm3": 3.19, "volume_Å3_per_atom": 9.75, "magnetic_order": "antiferromagnetic", "kind_of_order_is_decided_in_this_method": true, "net_moment_μB_per_formula_unit": 0.0, "dimensions_of_bonding": 3, "is_polar": false, "nearest_neighbours_Å": {"H–O": 1.01, "P–O": 1.53, "Fe–O": 1.93}, "neighbours": {"Fe": "6 O (2 at 1.93, 2 at 1.99 and 2 at 2.18 Å) [FeO₆ octahedron, uneven bonds, angles 87 to 93°]", "H": "1 O at 1.01 Å, facing 1 O at 1.62 Å (O–H···O 163°)", "P": "4 O (2 at 1.53 and 2 at 1.55 Å)", "O1": "2 H at 1.01 Å (109° apart) and 2 Fe at 2.18 Å (Fe–O–Fe 122°)", "O2": "1 P at 1.53 Å and 1 Fe at 1.93 Å (P–O–Fe 140°)", "O3": "1 P at 1.55 Å and 1 Fe at 1.99 Å (P–O–Fe 130°)"}, "shortest_distances_of_other_pairs_Å": {"Fe–Fe": 3.82}, "lowest_mixture_of_other_formulas": [{"formula": "FePO4·2H2O", "space_group": "Pbca", "share_of_atoms": 0.5, "formation_energy_eV_per_atom": -1.667, "structure_is_from": "the Materials Project"}, {"formula": "Fe4(PO4)3(OH)3", "space_group": "C2/c", "share_of_atoms": 0.347, "formation_energy_eV_per_atom": -1.977, "structure_is_from": "the Materials Project"}, {"formula": "FeHP2O7", "space_group": "P2_1/c", "share_of_atoms": 0.153, "formation_energy_eV_per_atom": -2.138, "structure_is_from": "the Materials Project"}], "energy_above_that_mixture_meV_per_atom": -6}, "structure": {"cell": {"a": 6.66, "b": 7.822, "c": 7.408, "beta": 114.51}, "sites": [["Fe", "4c", 0.25, 0.25, 0], ["H", "8f", 0.0928, 0.0395, 0.7034], ["P", "4e", 0, 0.42, 0.25], ["O", "4e", 0, 0.8857, 0.25], ["O", "8f", 0.0281, 0.3091, 0.0924], ["O", "8f", 0.2075, 0.4657, 0.8458]], "relaxed_in": "r²SCAN+U (U = 2.5 eV on Fe)", "before_relaxation": {"source": "a calculated one from the Materials Project", "space_group": "C2/c", "cell": {"a": 6.762, "b": 7.859, "c": 7.549, "beta": 113.96}, "sites": [["Fe", "4c", 0.25, 0.25, 0], ["H", "8f", 0.0935, 0.0416, 0.7041], ["P", "4e", 0, 0.4182, 0.25], ["O", "4e", 0, 0.8842, 0.25], ["O", "8f", 0.0356, 0.3062, 0.0989], ["O", "8f", 0.2053, 0.4681, 0.849]]}}, "notes_on_the_results": {"notes": ["Through its 6 O, Fe shares corners with 2 Fe (Fe–O–Fe 122°) and 4 P. Through its 4 O, P shares corners with 4 Fe.", "The relaxed crystal is itself among the listed phases, one from the Materials Project, and the Materials Project or the COD lists a sample in its space group.", "Occupations of the d shells' natural orbitals, out of 1 for each spin, with U = 2.5 eV on Fe: Fe, majority 1.00 × 2, 0.99 × 3 and minority 0.26, 0.19, 0.12, 0.08, 0.07."]}, "run_times": {"relaxation_and_ground_state": ["r²SCAN+U single point, 7 runs (18 atoms): from 9 s (63 k-points, light settings) to 23 s (63 k-points, spin-polarised) on 4 vCPUs (AMD EPYC), summing to 1.7 min.", "r²SCAN+U single point, 10 runs (spin-polarised): from 7 s (36 atoms, 36 k-points, light settings) to 24 s (36 atoms, 120 k-points) on 16 vCPUs (AMD EPYC), summing to 1.9 min.", "r²SCAN+U relaxation, 2 runs (18 atoms, 63 k-points, spin-polarised): 16 s (7 steps) and 18 s (8 steps) on 16 vCPUs.", "r²SCAN+U search for the lowest filling of the orbitals (18 atoms, 18 k-points, spin-polarised, light settings): 12 s on 4 vCPUs (AMD EPYC).", "r²SCAN+U single point with band energies, 3 runs (36 atoms, 120 k-points, spin-polarised): from 20 s (bands at 20 k-points) to 38 s (bands at 89 k-points) on 16 vCPUs (AMD EPYC), summing to 79 s.", "Together these used 69 vCPU-minutes."]}}